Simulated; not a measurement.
{"formula": "Li3AmTe3", "space_group": "R-3", "property": "magnetic ground state among collinear orders", "method": {"name": "r²SCAN+rVV10", "program": "dft", "known_error": "On compounds of Ce, Yb and the actinides in our tests, it told rightly whether a magnet has a net moment or is an antiferromagnet in 29 of 41, and gave moments to 30 of 43 that have no magnetic order."}, "notes": ["The moments are spins alone, and a site's is that within a sphere whose radius is about 0.4 of its atom's shortest bond.", "The values with spin–orbit coupling rest on a further run, with no atom moved and the spins started along c. All the others leave it out.", "The polarisation is averaged over about 0.1 eV.", "Nearly all the compounds of Am from which the hull is built are copies of like elements' compounds, so a missing competing phase is likelier than usual.", "A partly filled 5f shell has several states in r²SCAN, and a calculation can end in one that is up to 0.1 eV per atom above the lowest, with another gap and another ranking of the magnetic orders. In our tests, r²SCAN's volumes for metals with moments on americium ran from 4 to 15% too large. In our tests against measurement, r²SCAN bound trivalent americium too weakly, by about 0.8 eV for each Am atom, and tetravalent by 0.4. So it can make americium divalent where it really isn't.", "The moments on americium are the spins alone, without the orbital moment. In trivalent americium, the usual kind, the orbital moment cancels the spin, so americium may really have no moment.", "r²SCAN+rVV10 can give a metal moments that are too large, or that the real one lacks, and can choose the wrong order."], "caution": "Some of these results are doubtful; see the notes after them.", "structure": {"cell": {"a": 7.902, "c": 21.984}, "sites": [["Li", "18f", 0.0062, 0.3141, 0.1221], ["Am", "6c", 0, 0, 0.3343], ["Te", "18f", 0.0038, 0.3563, 0.9168]], "relaxed_in": "r²SCAN+rVV10", "starting_structure": "a guess, made by putting other elements into another crystal's structure, with its cell estimated from like compounds, by learned potentials and a fit to DFT's volumes"}, "values": {"magnetic_order": "ferromagnetic", "kind_of_order_is_decided_in_this_method": true, "net_moment_μB_per_formula_unit": 6.0, "magnetisation_T": 0.35, "site_moments_μB": {"Am": 6.24, "Te": -0.1}, "spin_polarisation_at_fermi_level_percent": 100, "whole_band_gap_of_the_insulating_spin_eV": 3.09, "with_spin_orbit": {"sizes_of_spin_moments_μB": {"Am": 6.01}, "net_spin_moment_μB_per_formula_unit": 5.91}, "without_it_on_the_same_k_points": {"sizes_of_spin_moments_μB": {"Am": 6.23}, "net_spin_moment_μB_per_formula_unit": 6.0}, "list_of_orders": [{"order": "parallel spins", "energy_meV_per_magnetic_atom": 0}, {"order": "spins opposed in none of the Am–Am pairs at 4.56 Å and half at 7.28 Å", "energy_meV_per_magnetic_atom": 8.2}, {"order": "spins opposed in none of the Am–Am pairs at 4.56 Å and all at 7.28 Å", "energy_meV_per_magnetic_atom": 21}, {"order": "spins opposed in 1/3 of the Am–Am pairs at 4.56 Å and none at 7.28 Å", "energy_meV_per_magnetic_atom": 41}, {"order": "spins opposed in all of the Am–Am pairs at 4.56 Å and all at 7.28 Å", "energy_meV_per_magnetic_atom": 107}]}, "ground_state": {"method": "r²SCAN+rVV10", "program": "dft", "energy_above_hull_meV_per_atom": 66}, "notes_on_the_results": {"notes": ["By their coarse meshes of k-points, the list's energies can be several meV off.", "This is the lowest state found from 13 collinear starts. The list's distances and energies, per Am, are from rougher runs with fewer k-points, on the structure relaxed from parallel spins. With the two compared states relaxed and with the full k-points, the best other state of short period (spins opposed in none of the pairs at 4.56 Å and all at 7.28 Å) lies 13.8 meV per Am higher. An order that turns over less often, as with two layers up and two down, or unevenly, as with one spin in four, lies closer to parallel spins, at +7.7 meV per Am with the full k-points, but isn't counted as the best other state. The list leaves out further states, from +45 up.", "It is a half-metal, with its gap in the minority spin. DFT can miss strong correlation in the 5f bands of americium, so the real states at the Fermi level may be quite different.", "Spin–orbit coupling takes the ground state's density of states at the Fermi level from 0.40 to 0.62 per eV per atom. So large a change may come from a sharp peak, and is then unreliable."]}}